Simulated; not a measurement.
{"formula": "LaNp2O6", "space_group": "P-1", "property": "Mössbauer parameters", "of": {"nucleus": "237Np"}, "method": {"name": "r²SCAN", "program": "dft", "known_error": "In our tests its isomer shifts missed 6 measured ones by 6 mm/s on average, of a range of 92."}, "notes": ["The parameters are for atoms at rest. They are calculated with harder PAW data than usual. Velocities are for the γ ray of 59.54 keV. They are calculated without the U, on the structure and in the magnetic order that r²SCAN+U gave. The coupling is eQVzz, for the ground level's tabulated quadrupole moment Q of +3886 mb (Stone, IAEA, INDC(NDS)-0833, 2021). A site's number counts its element's sites in the structure's order.", "The isomer shift is against NpAl₂, from the density at the nucleus by a straight line that is fitted to the measured shifts of 6 sites. So few sites, of which only one is in a metal, make the known error itself unsure. The one of Np(VI) was missed by 16 mm/s when it was left out of the fit. We haven't compared this nucleus's calculated couplings with measured ones.", "Spin–orbit coupling is left out, which can move the gradients at and beside Np. In our tests it moved some heavy elements' by next to nothing, and Bi's in Bi₂Se₃ by over half.", "The gradients are those of the magnetic state, whose order, uneven filling of the orbitals or slight distortion can give a site a gradient or an asymmetry that the structure's symmetry forbids.", "The remaining notes are on the crystal's structure and ground state.", "The ground state's moments on neptunium are the spins alone, without the orbital moments that spin–orbit coupling brings. The real moments on neptunium, and their order, may be quite different, or they may vanish.", "With spin–orbit coupling a gap in r²SCAN+U is usually too narrow, so it needn't be nearer the real one than the gap without.", "r²SCAN+U can choose the wrong magnetic order, or give one to a crystal that really has none.", "With a U, an order of the f orbitals can distort a crystal far more than it really does."], "caution": "The crystal's structure or ground state is in some doubt; see the notes after the results.", "structure": {"cell": {"a": 3.938, "b": 6.823, "c": 9.266, "alpha": 90.26, "beta": 90.64, "gamma": 91.22}, "sites": [["La", "1a", 0, 0, 0], ["La", "1e", 0.5, 0.5, 0], ["Np", "2i", 0.0064, 0.3297, 0.6612], ["Np", "2i", 0.4928, 0.8363, 0.6635], ["O", "2i", 0.0148, 0.6637, 0.1138], ["O", "2i", 0.0153, 0.9999, 0.7272], ["O", "2i", 0.0248, 0.3329, 0.4322], ["O", "2i", 0.4719, 0.4983, 0.7202], ["O", "2i", 0.4776, 0.8333, 0.4132], ["O", "2i", 0.4963, 0.1723, 0.0985]], "relaxed_in": "r²SCAN+U (U = 1 eV on Np)", "starting_structure": "a calculated one from the Alexandria database"}, "values": {"sites": {"Np1": {"isomer_shift_mm_per_s": -27, "quadrupole_coupling_mm_per_s": null}, "Np2": {"isomer_shift_mm_per_s": -7, "quadrupole_coupling_mm_per_s": null}}, "mean_isomer_shift_mm_per_s": -17}, "ground_state": {"method": "r²SCAN+U", "program": "dft", "energy_above_hull_meV_per_atom": 11, "magnetic_order": "ferromagnetic", "kind_of_order_is_decided_in_this_method": false}, "notes_on_the_results": {"notes": ["At Np1 the calculation gives a quadrupole coupling eQVzz of +47.12 mm/s, from Vzz = +24.1 at 89° to its shortest bond (to O) and η = 0.44, with Vzz in 10²¹ V/m².", "At Np2 the calculation gives a quadrupole coupling eQVzz of −23.30 mm/s, from Vzz = −11.9 at 16° to its shortest bond (to O) and η = 0.84, with Vzz in 10²¹ V/m².", "No quadrupole coupling is given as a value, since the f shell may be partly filled, and this calculation can't be relied on for which of its orbitals are filled.", "No hyperfine field is given, since at Np it usually comes mostly from the 5f electrons' orbital moment, which needs spin–orbit coupling.", "The remaining notes are on the crystal's structure and ground state.", "The crystal's relaxation began in space group P-3m1 with 9 atoms in the primitive cell, and didn't keep that symmetry.", "The magnetic order is undecided, since an order that lay near or below parallel spins in rougher runs has no final run on this structure.", "The electrons with a U may settle in several states, and this is the lowest that a search found in this cell."]}, "run_times": {"this_property": ["r²SCAN single point, 2 runs (36 atoms, spin-polarised): 1.7 min (20 k-points) and 4.7 min (80 k-points) on 16 vCPUs (Intel Xeon).", "r²SCAN single point with electric field gradients (36 atoms, 80 k-points, spin-polarised, 800 eV cutoff): 11 min on 16 vCPUs (Intel Xeon).", "Together these used 4.8 vCPU-hours."]}}